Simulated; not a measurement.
{"formula": "LiLa3B2O8", "space_group": "P-3m1", "property": "orbital make-up of the electronic states", "method": {"name": "r²SCAN, with Löwdin's projections of the states", "program": "our DFT code", "known_error": "In our tests on 61 crystals, our DFT code and VASP agreed within 0.05 eV on a centre and 1 point on a share nine times in ten, but another choice of orbitals often changes a share by 10 to 60% of itself, and typically moves a centre by 0.1 eV, or by 0.3 for an early metal's d and 0.7 for a metal's p."}, "notes": ["Our DFT code projects the states on free atoms' orbitals, made orthogonal by Löwdin's method, and our own script averages over energy, so counts and shares are approximate.", "A shell's centre is the mean energy of the middle 80% of its filled states, over all its element's atoms, and its marks are the means around their 10% and 90% points. Its count includes its share of the bonds, so a formally empty shell has one too.", "What a shell has below the lowest energy that is counted, as in the 2s bands of N, O and F, is left out, so its count can be short.", "Energies are from the valence-band top, and states are counted down to −12 eV. A shell may have gaps between its marks, so its centre is a mean and needn't be a level. Weight in a distant band can pull a mark far out, and the centre too.", "The shares of the highest filled and the lowest empty state are means over any states that are degenerate with them. Those within 0.3 eV can differ, since a flatter band nearby can outweigh that state.", "The rest of the states lies in shells that aren't named, such as most elements' outer s, or in no orbital, as between the atoms. Most metals' empty p shells aren't projected on, so their neighbours' counts and shares take in part of that weight.", "The d shell of La is wide enough to take in part of the neighbours' states, so its weight in the filled states can be too high.", "The f shell of La is empty in the free atom, so its count is mixed in from other states, and its weight in the filled states depends much on the projection.", "r²SCAN puts the empty f levels of La too low, so their share of the lowest empty states can be too high.", "The remaining notes are on the crystal's structure and ground state.", "The gap in r²SCAN is typically 20 to 30% too narrow, by our tests."], "values": {"filled_shells": {"La 5d": {"electrons_per_atom": 1.1, "centre_eV": -2.39, "lower_mark_eV": -4.9, "upper_mark_eV": -0.6}, "La 4f": {"electrons_per_atom": 0.2, "centre_eV": -1.42, "lower_mark_eV": -4.3, "upper_mark_eV": -0.3}, "B 2p": {"electrons_per_atom": 0.9, "centre_eV": -4.23, "lower_mark_eV": -4.9, "upper_mark_eV": -3.4}, "O 2p": {"electrons_per_atom": 4.8, "centre_eV": -2.05, "lower_mark_eV": -5.0, "upper_mark_eV": -0.4}}, "shares_within_0.3_eV_of_the_valence_band_top_percent": {"O 2p": 92, "La 5d": 3, "La 4f": 3, "the rest": 2}, "shares_within_0.3_eV_of_the_conduction_band_bottom_percent": {"La 4f": 66, "La 5d": 28, "O 2p": 4, "the rest": 2}, "shares_of_the_highest_filled_state_percent": {"O 2p": 92, "La 4f": 3, "La 5d": 3, "the rest": 3}, "shares_of_the_lowest_empty_state_percent": {"La 5d": 79, "La 4f": 7, "O 2p": 5, "the rest": 7}}, "structure": {"cell": {"a": 5.194, "c": 6.61}, "sites": [["Li", "1a", 0, 0, 0], ["La", "1b", 0, 0, 0.5], ["La", "2d", "1/3", "2/3", 0.1574], ["B", "2d", "1/3", "2/3", 0.7172], ["O", "2d", "1/3", "2/3", 0.4984], ["O", "6i", 0.1794, 0.8206, 0.8027]], "relaxed_in": "r²SCAN", "starting_structure": "a calculated one from the Alexandria database"}, "ground_state": {"method": "r²SCAN", "program": "our DFT code", "energy_above_hull_meV_per_atom": 12, "magnetic_order": "none"}, "run_times": {"this_property": ["Our DFT code, r²SCAN single point with density of states (14 atoms, 144 k-points, 1,521-point k-mesh for the density of states): 23 s on 16 vCPUs (Intel Xeon)."]}}